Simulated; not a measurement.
{"formula": "VB2O4", "space_group": "C2/c", "property": "magnetic ground state among collinear orders", "method": {"name": "r²SCAN+U (U = 1 eV on V)", "program": "dft", "known_error": "On oxides and halides with a U in our tests, it told rightly whether a magnet has a net moment or is an antiferromagnet in 158 of 184, missed measured ordered moments by 0.3 μB on average, and gave an order to 10 of 11 that really have none. Its competing phases and elements may have used one too. Put on one zero, their energies agreed within 0.13 meV per atom in nine of ten, but about one magnetic run in fifty ended in another state."}, "notes": ["The moments are spins alone, and a site's is that within a sphere whose radius is about 0.4 of its atom's shortest bond.", "In our tests on oxides, the gap in r²SCAN with a U missed measured ones by 0.5 eV on average, and was about as often too wide as too narrow."], "caution": "Some of these results are doubtful; see the notes after them.", "values": {"magnetic_order": "antiferromagnetic", "kind_of_order_is_decided_in_this_method": true, "net_moment_μB_per_formula_unit": 0.0, "site_moments_μB": {"V": [2.18, -2.18]}, "list_of_orders": [{"order": "the ground state's order (spins opposed in all of the V–V pairs at 2.87 Å, half at 4.46 Å and none at 4.69 Å)", "energy_meV_per_magnetic_atom": -176}, {"order": "spins opposed in all of the V–V pairs at 2.87 Å, half at 4.46 Å and all at 4.69 Å", "energy_meV_per_magnetic_atom": -174}, {"order": "spins opposed in all of the V–V pairs at 2.87 Å, none at 4.46 Å and half at 4.69 Å", "energy_meV_per_magnetic_atom": -174}, {"order": "spins opposed in half of the V–V pairs at 2.87 Å, 3/4 at 4.46 Å and half at 4.69 Å", "energy_meV_per_magnetic_atom": -90}, {"order": "parallel spins", "energy_meV_per_magnetic_atom": 0}]}, "structure": {"cell": {"a": 9.576, "b": 5.574, "c": 4.443, "beta": 108.67}, "sites": [["V", "4e", 0, 0.1413, 0.25], ["B", "8f", 0.1864, 0.3928, 0.8752], ["O", "8f", 0.1389, 0.4128, 0.5334], ["O", "8f", 0.1481, 0.1508, 0.9797]], "relaxed_in": "r²SCAN+U (U = 1 eV on V)", "starting_structure": "a calculated one from the Open Quantum Materials Database"}, "ground_state": {"method": "r²SCAN+U", "program": "dft", "energy_above_hull_meV_per_atom": 0}, "notes_on_the_results": {"notes": ["By their coarse meshes of k-points, the list's energies can be several meV off.", "Spins are opposed in all of the V–V pairs at 2.72 Å. The spins form alternating (1 0 −1) layers, 2.2 Å apart.", "This is the lowest state found from 11 collinear starts. The list's distances and energies, per V, are from rougher runs with fewer k-points, on the structure relaxed from parallel spins. With the two compared states relaxed and with the full k-points, this state lies 231 meV per V below parallel spins. The list leaves out further states, from −89 up."]}}